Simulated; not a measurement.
{"material": "amorphous Sc₀.₆Si₀.₄O₁.₀₃N₀.₄₄ on GaN", "family": "amorphous insulators on GaN and silicon carbide", "design": {"channel": "GaN", "host": "Sc", "guest": "Si", "share": 0.4, "nitrogen": 0.3}, "what": "one periodic stack of amorphous Sc₀.₆Si₀.₄O₁.₀₃N₀.₄₄ and GaN(0001), with two interfaces", "formula": "Ga120Sc30H18N144O58Si20", "method": "Quenched from the melt with the learned potential PET-MAD, and partly relaxed in r²SCAN with the channel's inner planes held. The barriers use this stack's line-up, HSE06 edges for the channel, and dielectric-dependent PBE0 edges for the vibrating glass. The channel is two mirrored halves, whose backs are capped with hydrogen and face each other across a gap.", "check_against_measurements": {"summary": "Barriers for holes were compared with 18 photoemission values from three groups, mostly of simple oxides on GaN. A change of insulator within one group's values was 0.63 eV off, against 1.03 eV for predicting no change, but among the metal oxides alone it was hardly better than predicting no change. Barriers for electrons failed the same check (1.6 eV off, no better than no change), and oxynitrides, the interface's own dipole and the other properties are unchecked.", "properties": {"barrier for holes": {"bar": "missed, with an error in a change of 0.63 eV, where 0.5 was allowed and predicting no change gives 1.03", "least_change_taken_as_resolved": "0.65 eV"}}, "failed": {"barrier for electrons": "an error in a change of 1.63 eV, against a bar of 0.50 and 1.60 for predicting no change"}}, "known_limit": "Against 12 measured cases on GaN and SiC, ten of this method's conduction edges were within about 0.8 eV, as often high as low. MgO's was about 3 eV too low, and that of an oxide of Al and Ti 1.5 eV too high. So a change in the barrier for electrons between insulators was no better than predicting none.", "caveats": ["By our own rule, a cell is partly crystallised if its cations' strongest Bragg peak is over half a perfect crystal's. Glassy ones have 0.15 to 0.4 of it, and some lie between.", "The hybrid's gaps of these glasses can miss those of real films by about 2 eV either way. Silica's is 9.9 eV against a measured 8.9 (Afanas'ev and Stesmans, 2000), and MgO's barriers on GaN are 2.3 eV for holes and 0.1 for electrons, against a measured 1.2 and 2.8 (Supardan and colleagues, 2019)."], "quench_ps": 13.8, "partly_crystallised": false, "strongest_bragg_peak_of_the_cations": 0.18, "barriers_ev": {"electrons": 2.022, "holes": 0.113}, "r2scan_gap_at_one_k_point_ev": 1.75, "largest_force_left_ev_angstrom": 0.062, "structure_from_learned_potential": {"lattice_angstrom": [[9.567, 5.524, 0.0], [-9.567, 5.524, 0.0], [0.0, 0.0, 46.281]], "sites_fractional": [["Ga", 0.01, 0.513, 0.6063], ["Ga", 0.1656, 0.8387, 0.6071], ["Ga", 0.9956, 0.0011, 0.6072], ["Ga", 0.1758, 0.3415, 0.6054], ["Ga", 0.3398, 0.6713, 0.6055], ["Ga", 0.33, 0.169, 0.6049], ["Ga", 0.5043, 0.5023, 0.6072], ["Ga", 0.6642, 0.8297, 0.6023], ["Ga", 0.5143, 0.0045, 0.6076], ["Ga", 0.6685, 0.3376, 0.607], ["Ga", 0.8328, 0.6664, 0.6071], ["Ga", 0.8403, 0.1793, 0.6025], ["N", 0.1742, 0.6766, 0.5928], ["N", 0.3396, 0.0022, 0.5949], ["N", 0.1603, 0.1676, 0.5921], ["N", 0.34, 0.5045, 0.5916], ["N", 0.5011, 0.8361, 0.591], ["N", 0.5011, 0.3358, 0.5925], ["N", 0.668, 0.6649, 0.5907], ["N", 0.8319, 0.0038, 0.5922], ["N", 0.67, 0.1739, 0.5918], ["N", 0.8388, 0.5023, 0.5931], ["N", 0.9991, 0.8368, 0.5927], ["N", 0.0112, 0.3472, 0.5921], ["Ga", 0.1677, 0.6681, 0.5502], ["Ga", 0.3344, 0.9997, 0.5511], ["Ga", 0.1652, 0.1666, 0.5499], ["Ga", 0.3349, 0.5007, 0.5499], ["Ga", 0.4996, 0.8337, 0.5494], ["Ga", 0.5006, 0.3344, 0.5503], ["Ga", 0.6665, 0.6652, 0.5494], ["Ga", 0.8339, 0.0002, 0.5497], ["Ga", 0.6661, 0.1675, 0.5498], ["Ga", 0.8339, 0.5002, 0.5505], ["Ga", 0.9995, 0.8336, 0.5505], ["Ga", 0.0026, 0.3363, 0.5497], ["N", 0.0, 0.5, 0.5363], ["N", 0.1667, 0.8333, 0.5363], ["N", 0.0, 0.0, 0.5363], ["N", 0.1667, 0.3333, 0.5363], ["N", 0.3333, 0.6667, 0.5363], ["N", 0.3333, 0.1667, 0.5363], ["N", 0.5, 0.5, 0.5363], ["N", 0.6667, 0.8333, 0.5363], ["N", 0.5, 0.0, 0.5363], ["N", 0.6667, 0.3333, 0.5363], ["N", 0.8333, 0.6667, 0.5363], ["N", 0.8333, 0.1667, 0.5363], ["Ga", 0.0, 0.5, 0.494], ["Ga", 0.1667, 0.8333, 0.494], ["Ga", 0.0, 0.0, 0.494], ["Ga", 0.1667, 0.3333, 0.494], ["Ga", 0.3333, 0.6667, 0.494], ["Ga", 0.3333, 0.1667, 0.494], ["Ga", 0.5, 0.5, 0.494], ["Ga", 0.6667, 0.8333, 0.494], ["Ga", 0.5, 0.0, 0.494], ["Ga", 0.6667, 0.3333, 0.494], ["Ga", 0.8333, 0.6667, 0.494], ["Ga", 0.8333, 0.1667, 0.494], ["N", 0.1667, 0.6667, 0.4802], ["N", 0.3333, 1.0, 0.4802], ["N", 0.1667, 0.1667, 0.4802], ["N", 0.3333, 0.5, 0.4802], ["N", 0.5, 0.8333, 0.4802], ["N", 0.5, 0.3333, 0.4802], ["N", 0.6667, 0.6667, 0.4802], ["N", 0.8333, 1.0, 0.4802], ["N", 0.6667, 0.1667, 0.4802], ["N", 0.8333, 0.5, 0.4802], ["N", 0.0, 0.8333, 0.4802], ["N", 1.0, 0.3333, 0.4802], ["Ga", 0.1667, 0.6667, 0.4379], ["Ga", 0.3333, 1.0, 0.4379], ["Ga", 0.1667, 0.1667, 0.4379], ["Ga", 0.3333, 0.5, 0.4379], ["Ga", 0.5, 0.8333, 0.4379], ["Ga", 0.5, 0.3333, 0.4379], ["Ga", 0.6667, 0.6667, 0.4379], ["Ga", 0.8333, 1.0, 0.4379], ["Ga", 0.6667, 0.1667, 0.4379], ["Ga", 0.8333, 0.5, 0.4379], ["Ga", 0.0, 0.8333, 0.4379], ["Ga", 1.0, 0.3333, 0.4379], ["N", 0.0, 0.5, 0.4241], ["N", 0.1667, 0.8333, 0.4241], ["N", 0.0, 0.0, 0.4241], ["N", 0.1667, 0.3333, 0.4241], ["N", 0.3333, 0.6667, 0.4241], ["N", 0.3333, 0.1667, 0.4241], ["N", 0.5, 0.5, 0.4241], ["N", 0.6667, 0.8333, 0.4241], ["N", 0.5, 0.0, 0.4241], ["N", 0.6667, 0.3333, 0.4241], ["N", 0.8333, 0.6667, 0.4241], ["N", 0.8333, 0.1667, 0.4241], ["Ga", 0.0, 0.5, 0.3818], ["Ga", 0.1667, 0.8333, 0.3818], ["Ga", 0.0, 0.0, 0.3818], ["Ga", 0.1667, 0.3333, 0.3818], ["Ga", 0.3333, 0.6667, 0.3818], ["Ga", 0.3333, 0.1667, 0.3818], ["Ga", 0.5, 0.5, 0.3818], ["Ga", 0.6667, 0.8333, 0.3818], ["Ga", 0.5, 0.0, 0.3818], ["Ga", 0.6667, 0.3333, 0.3818], ["Ga", 0.8333, 0.6667, 0.3818], ["Ga", 0.8333, 0.1667, 0.3818], ["N", 0.1667, 0.6667, 0.3679], ["N", 0.3333, 1.0, 0.3679], ["N", 0.1667, 0.1667, 0.3679], ["N", 0.3333, 0.5, 0.3679], ["N", 0.5, 0.8333, 0.3679], ["N", 0.5, 0.3333, 0.3679], ["N", 0.6667, 0.6667, 0.3679], ["N", 0.8333, 1.0, 0.3679], ["N", 0.6667, 0.1667, 0.3679], ["N", 0.8333, 0.5, 0.3679], ["N", 0.0, 0.8333, 0.3679], ["N", 1.0, 0.3333, 0.3679], ["H", 0.3333, 1.0, 0.3459], ["H", 0.1667, 0.1667, 0.3459], ["H", 0.3333, 0.5, 0.3459], ["H", 0.5, 0.8333, 0.3459], ["H", 0.6667, 0.6667, 0.3459], ["H", 0.6667, 0.1667, 0.3459], ["H", 0.8333, 0.5, 0.3459], ["H", 0.0, 0.8333, 0.3459], ["H", 1.0, 0.3333, 0.3459], ["Ga", 0.0042, 0.5017, 0.9977], ["Ga", 0.1684, 0.8286, 0.9984], ["Ga", 0.0048, 0.9982, 0.0021], ["Ga", 0.1726, 0.33, 0.0003], ["Ga", 0.3397, 0.6576, 0.9999], ["Ga", 0.3369, 0.1652, 0.9987], ["Ga", 0.5023, 0.4941, 0.0007], ["Ga", 0.6685, 0.8359, 0.0006], ["Ga", 0.5017, 0.9989, 0.0008], ["Ga", 0.667, 0.3314, 0.001], ["Ga", 0.8371, 0.6655, 0.0016], ["Ga", 0.834, 0.1656, 0.0032], ["N", 0.172, 0.6637, 0.0131], ["N", 0.3331, 0.9951, 0.013], ["N", 0.1707, 0.1645, 0.0144], ["N", 0.336, 0.4937, 0.0157], ["N", 0.5013, 0.8312, 0.0137], ["N", 0.5018, 0.329, 0.0155], ["N", 0.6698, 0.6683, 0.0126], ["N", 0.8361, 0.999, 0.0147], ["N", 0.6664, 0.1651, 0.0151], ["N", 0.8368, 0.4984, 0.0136], ["N", 0.0044, 0.8305, 0.0145], ["N", 0.0044, 0.3344, 0.0123], ["Ga", 0.1675, 0.6665, 0.0554], ["Ga", 0.3328, 0.9994, 0.0556], ["Ga", 0.1682, 0.1672, 0.0563], ["Ga", 0.3337, 0.4993, 0.0568], ["Ga", 0.4997, 0.8328, 0.0561], ["Ga", 0.4997, 0.3324, 0.0566], ["Ga", 0.6667, 0.6666, 0.0559], ["Ga", 0.8336, 0.9995, 0.0568], ["Ga", 0.6658, 0.1666, 0.0568], ["Ga", 0.834, 0.4993, 0.056], ["Ga", 0.0014, 0.833, 0.0565], ["Ga", 0.0017, 0.3349, 0.0557], ["N", 0.0, 0.5, 0.0699], ["N", 0.1667, 0.8333, 0.0699], ["N", 0.0, 0.0, 0.0699], ["N", 0.1667, 0.3333, 0.0699], ["N", 0.3333, 0.6667, 0.0699], ["N", 0.3333, 0.1667, 0.0699], ["N", 0.5, 0.5, 0.0699], ["N", 0.6667, 0.8333, 0.0699], ["N", 0.5, 0.0, 0.0699], ["N", 0.6667, 0.3333, 0.0699], ["N", 0.8333, 0.6667, 0.0699], ["N", 0.8333, 0.1667, 0.0699], ["Ga", 0.0, 0.5, 0.1122], ["Ga", 0.1667, 0.8333, 0.1122], ["Ga", 0.0, 0.0, 0.1122], ["Ga", 0.1667, 0.3333, 0.1122], ["Ga", 0.3333, 0.6667, 0.1122], ["Ga", 0.3333, 0.1667, 0.1122], ["Ga", 0.5, 0.5, 0.1122], ["Ga", 0.6667, 0.8333, 0.1122], ["Ga", 0.5, 0.0, 0.1122], ["Ga", 0.6667, 0.3333, 0.1122], ["Ga", 0.8333, 0.6667, 0.1122], ["Ga", 0.8333, 0.1667, 0.1122], ["N", 0.1667, 0.6667, 0.1261], ["N", 0.3333, 1.0, 0.1261], ["N", 0.1667, 0.1667, 0.1261], ["N", 0.3333, 0.5, 0.1261], ["N", 0.5, 0.8333, 0.1261], ["N", 0.5, 0.3333, 0.1261], ["N", 0.6667, 0.6667, 0.1261], ["N", 0.8333, 1.0, 0.1261], ["N", 0.6667, 0.1667, 0.1261], ["N", 0.8333, 0.5, 0.1261], ["N", 0.0, 0.8333, 0.1261], ["N", 1.0, 0.3333, 0.1261], ["Ga", 0.1667, 0.6667, 0.1684], ["Ga", 0.3333, 1.0, 0.1684], ["Ga", 0.1667, 0.1667, 0.1684], ["Ga", 0.3333, 0.5, 0.1684], ["Ga", 0.5, 0.8333, 0.1684], ["Ga", 0.5, 0.3333, 0.1684], ["Ga", 0.6667, 0.6667, 0.1684], ["Ga", 0.8333, 1.0, 0.1684], ["Ga", 0.6667, 0.1667, 0.1684], ["Ga", 0.8333, 0.5, 0.1684], ["Ga", 0.0, 0.8333, 0.1684], ["Ga", 1.0, 0.3333, 0.1684], ["N", 0.0, 0.5, 0.1822], ["N", 0.1667, 0.8333, 0.1822], ["N", 0.0, 0.0, 0.1822], ["N", 0.1667, 0.3333, 0.1822], ["N", 0.3333, 0.6667, 0.1822], ["N", 0.3333, 0.1667, 0.1822], ["N", 0.5, 0.5, 0.1822], ["N", 0.6667, 0.8333, 0.1822], ["N", 0.5, 0.0, 0.1822], ["N", 0.6667, 0.3333, 0.1822], ["N", 0.8333, 0.6667, 0.1822], ["N", 0.8333, 0.1667, 0.1822], ["Ga", 0.0, 0.5, 0.2245], ["Ga", 0.1667, 0.8333, 0.2245], ["Ga", 0.0, 0.0, 0.2245], ["Ga", 0.1667, 0.3333, 0.2245], ["Ga", 0.3333, 0.6667, 0.2245], ["Ga", 0.3333, 0.1667, 0.2245], ["Ga", 0.5, 0.5, 0.2245], ["Ga", 0.6667, 0.8333, 0.2245], ["Ga", 0.5, 0.0, 0.2245], ["Ga", 0.6667, 0.3333, 0.2245], ["Ga", 0.8333, 0.6667, 0.2245], ["Ga", 0.8333, 0.1667, 0.2245], ["N", 0.1667, 0.6667, 0.2383], ["N", 0.3333, 1.0, 0.2383], ["N", 0.1667, 0.1667, 0.2383], ["N", 0.3333, 0.5, 0.2383], ["N", 0.5, 0.8333, 0.2383], ["N", 0.5, 0.3333, 0.2383], ["N", 0.6667, 0.6667, 0.2383], ["N", 0.8333, 1.0, 0.2383], ["N", 0.6667, 0.1667, 0.2383], ["N", 0.8333, 0.5, 0.2383], ["N", 0.0, 0.8333, 0.2383], ["N", 1.0, 0.3333, 0.2383], ["H", 0.3333, 1.0, 0.2603], ["H", 0.1667, 0.1667, 0.2603], ["H", 0.3333, 0.5, 0.2603], ["H", 0.5, 0.8333, 0.2603], ["H", 0.6667, 0.6667, 0.2603], ["H", 0.6667, 0.1667, 0.2603], ["H", 0.8333, 0.5, 0.2603], ["H", 0.0, 0.8333, 0.2603], ["H", 1.0, 0.3333, 0.2603], ["O", 0.1202, 0.1852, 0.7454], ["Si", 0.1067, 0.6897, 0.6689], ["Sc", 0.7814, 0.4704, 0.6775], ["O", 0.5134, 0.0365, 0.7202], ["Sc", 0.777, 0.0123, 0.6591], ["Sc", 0.5767, 0.9272, 0.8428], ["O", 0.3411, 0.5288, 0.6946], ["N", 0.6127, 0.7278, 0.7634], ["O", 0.8054, 0.3755, 0.9001], ["Sc", 0.1246, 0.1288, 0.9333], ["Si", 0.5305, 0.5572, 0.7735], ["O", 0.4601, 0.7904, 0.8041], ["O", 0.7978, 0.1577, 0.9635], ["O", 0.58, 0.9963, 0.6443], ["N", 0.1632, 0.5932, 0.8957], ["N", 0.4198, 0.7489, 0.8629], ["O", 0.0892, 0.3331, 0.7966], ["Si", 0.6662, 0.6719, 0.6575], ["N", 0.3519, 0.619, 0.9604], ["Sc", 0.0954, 0.2159, 0.8308], ["Sc", 0.3218, 0.9893, 0.9349], ["O", 0.5041, 0.2059, 0.8041], ["Sc", 0.7967, 0.3214, 0.8568], ["Sc", 0.9542, 0.824, 0.6741], ["N", 0.1579, 0.806, 0.9561], ["O", 0.8575, 0.3532, 0.6918], ["N", 0.0448, 0.2387, 0.6961], ["Si", 0.6696, 0.0162, 0.9478], ["Si", 0.5314, 0.22, 0.8391], ["O", 0.2136, 0.4411, 0.8443], ["Si", 0.0361, 0.2683, 0.7316], ["N", 0.1888, 0.6051, 0.7951], ["O", 0.8867, 0.2245, 0.7458], ["O", 0.9603, 0.991, 0.8502], ["Sc", 0.6914, 0.201, 0.7902], ["O", 0.1508, 0.9686, 0.7567], ["Sc", 0.0464, 0.4653, 0.8237], ["O", 0.1999, 0.328, 0.9595], ["O", 0.5201, 0.9953, 0.9596], ["O", 0.8662, 0.687, 0.9603], ["Sc", 0.0054, 0.3488, 0.6676], ["O", 0.8763, 0.2007, 0.6416], ["Si", 0.5501, 0.3146, 0.7394], ["Si", 0.0586, 0.0136, 0.7363], ["Sc", 0.4076, 0.34, 0.8798], ["O", 0.1948, 0.1177, 0.819], ["O", 0.671, 0.8109, 0.6425], ["Sc", 0.8731, 0.0858, 0.8883], ["O", 0.9451, 0.9875, 0.9105], ["O", 0.3566, 0.664, 0.6453], ["N", 0.5572, 0.5419, 0.8085], ["O", 0.6727, 0.2905, 0.7542], ["O", 0.7015, 0.6786, 0.912], ["O", 0.8472, 0.3494, 0.8125], ["N", 0.4876, 0.4622, 0.9608], ["Si", 0.3062, 0.7796, 0.7896], ["Sc", 0.1498, 0.1535, 0.6738], ["O", 0.0045, 0.9938, 0.9626], ["O", 0.2907, 0.8995, 0.8062], ["Sc", 0.1469, 0.3917, 0.8867], ["O", 0.1138, 0.8107, 0.6465], ["O", 0.1751, 0.7979, 0.8702], ["O", 0.3326, 0.2691, 0.6956], ["Sc", 0.2941, 0.0694, 0.7887], ["N", 0.3546, 0.1662, 0.9579], ["Sc", 0.2868, 0.9892, 0.7188], ["O", 0.7278, 0.7395, 0.6902], ["N", 0.7984, 0.6474, 0.647], ["O", 0.3375, 0.4675, 0.912], ["Sc", 0.2287, 0.6658, 0.939], ["Si", 0.3482, 0.4718, 0.9482], ["O", 0.3988, 0.1691, 0.7456], ["Si", 0.497, 0.915, 0.7423], ["O", 0.3001, 0.1839, 0.6427], ["Sc", 0.5457, 0.6894, 0.8922], ["O", 0.3848, 0.0445, 0.6787], ["Sc", 0.708, 0.4944, 0.8983], ["N", 0.5257, 0.3442, 0.912], ["Sc", 0.4019, 0.5881, 0.829], ["Sc", 0.7368, 0.1976, 0.7191], ["O", 0.9712, 0.9942, 0.6482], ["Sc", 0.4606, 0.9146, 0.6794], ["Si", 0.8011, 0.8629, 0.8429], ["O", 0.2102, 0.0321, 0.9076], ["O", 0.7252, 0.017, 0.6983], ["Si", 0.5041, 0.3231, 0.9481], ["N", 0.5049, 0.5266, 0.6498], ["O", 0.2066, 0.3856, 0.6465], ["O", 0.7839, 0.7045, 0.8443], ["O", 0.6529, 0.335, 0.6467], ["N", 0.6293, 0.9876, 0.7669], ["N", 0.1007, 0.9851, 0.7022], ["N", 0.2483, 0.7542, 0.6899], ["Sc", 0.3216, 0.3768, 0.7262], ["O", 0.0441, 0.5431, 0.6484], ["O", 0.4969, 0.8033, 0.7171], ["Si", 0.193, 0.4701, 0.7766], ["O", 0.1853, 0.2229, 0.8751], ["O", 0.6508, 0.3335, 0.9611], ["O", 0.3589, 0.8444, 0.9124], ["O", 0.7098, 0.8819, 0.8705], ["O", 0.0017, 0.2617, 0.9157], ["O", 0.9618, 0.6651, 0.9097], ["Si", 0.0477, 0.6408, 0.8825], ["Sc", 0.4635, 0.243, 0.6693], ["N", 0.5156, 0.5476, 0.8633], ["N", 0.5182, 0.4455, 0.7475], ["Si", 0.635, 0.5466, 0.8389], ["O", 0.9613, 0.5448, 0.8557], ["N", 0.161, 0.4412, 0.7408], ["O", 0.8938, 0.9329, 0.7412], ["N", 0.6237, 0.1337, 0.8435], ["N", 0.64, 0.3991, 0.8517], ["O", 0.9696, 0.6551, 0.6893], ["O", 0.3889, 0.1605, 0.8586], ["O", 0.6096, 0.3377, 0.7051], ["Si", 0.299, 0.7574, 0.8823], ["Sc", 0.7078, 0.8437, 0.7248], ["O", 0.9553, 0.261, 0.8585], ["Si", 0.9933, 0.6698, 0.9464], ["Sc", 0.8738, 0.3249, 0.9341], ["Sc", 0.8313, 0.8367, 0.9375], ["O", 0.7063, 0.0518, 0.9143], ["O", 0.3565, 0.5091, 0.7802], ["Si", 0.6239, 0.8517, 0.7861], ["Si", 0.3535, 0.5265, 0.6594], ["Sc", 0.177, 0.0337, 0.8644], ["N", 0.7227, 0.9016, 0.8162], ["Sc", 0.2853, 0.6517, 0.7206], ["N", 0.999, 0.5214, 0.9556], ["N", 0.3296, 0.8163, 0.7536], ["O", 0.6883, 0.882, 0.9589]]}, "structure_after_r2scan": {"lattice_angstrom": [[9.567, 5.524, 0.0], [-9.567, 5.524, 0.0], [0.0, 0.0, 46.281]], "sites_fractional": [["Ga", 0.0071, 0.5118, 0.6064], ["Ga", 0.1624, 0.8373, 0.6073], ["Ga", 0.9933, 0.0003, 0.6074], ["Ga", 0.1728, 0.3408, 0.6056], ["Ga", 0.3371, 0.6706, 0.6054], ["Ga", 0.3274, 0.1685, 0.6051], ["Ga", 0.501, 0.5019, 0.6074], ["Ga", 0.6621, 0.8291, 0.6024], ["Ga", 0.5114, 0.0033, 0.6077], ["Ga", 0.6649, 0.3361, 0.6074], ["Ga", 0.8293, 0.6651, 0.6074], ["Ga", 0.8379, 0.1781, 0.6028], ["N", 0.1713, 0.6755, 0.5928], ["N", 0.3367, 0.0013, 0.5948], ["N", 0.158, 0.1672, 0.5921], ["N", 0.3372, 0.5037, 0.5916], ["N", 0.4992, 0.8353, 0.591], ["N", 0.4985, 0.3354, 0.5926], ["N", 0.6651, 0.6641, 0.5907], ["N", 0.8299, 0.003, 0.5921], ["N", 0.6679, 0.1731, 0.5919], ["N", 0.8358, 0.5011, 0.5933], ["N", 0.9966, 0.8359, 0.5928], ["N", 0.0086, 0.3463, 0.5921], ["Ga", 0.1674, 0.668, 0.5504], ["Ga", 0.3341, 0.9996, 0.5513], ["Ga", 0.1648, 0.1665, 0.5501], ["Ga", 0.3347, 0.5006, 0.55], ["Ga", 0.4994, 0.8337, 0.5496], ["Ga", 0.5004, 0.3345, 0.5505], ["Ga", 0.6663, 0.6652, 0.5496], ["Ga", 0.8337, 0.0002, 0.5499], ["Ga", 0.6658, 0.1676, 0.5501], ["Ga", 0.8335, 0.5, 0.5508], ["Ga", 0.9991, 0.8335, 0.5507], ["Ga", 0.0023, 0.3362, 0.5499], ["N", 0.0, 0.5, 0.5363], ["N", 0.1667, 0.8333, 0.5363], ["N", 0.0, 0.0, 0.5363], ["N", 0.1667, 0.3333, 0.5363], ["N", 0.3333, 0.6667, 0.5363], ["N", 0.3333, 0.1667, 0.5363], ["N", 0.5, 0.5, 0.5363], ["N", 0.6667, 0.8333, 0.5363], ["N", 0.5, 0.0, 0.5363], ["N", 0.6667, 0.3333, 0.5363], ["N", 0.8333, 0.6667, 0.5363], ["N", 0.8333, 0.1667, 0.5363], ["Ga", 0.0, 0.5, 0.494], ["Ga", 0.1667, 0.8333, 0.494], ["Ga", 0.0, 0.0, 0.494], ["Ga", 0.1667, 0.3333, 0.494], ["Ga", 0.3333, 0.6667, 0.494], ["Ga", 0.3333, 0.1667, 0.494], ["Ga", 0.5, 0.5, 0.494], ["Ga", 0.6667, 0.8333, 0.494], ["Ga", 0.5, 0.0, 0.494], ["Ga", 0.6667, 0.3333, 0.494], ["Ga", 0.8333, 0.6667, 0.494], ["Ga", 0.8333, 0.1667, 0.494], ["N", 0.1667, 0.6667, 0.4802], ["N", 0.3333, 1.0, 0.4802], ["N", 0.1667, 0.1667, 0.4802], ["N", 0.3333, 0.5, 0.4802], ["N", 0.5, 0.8333, 0.4802], ["N", 0.5, 0.3333, 0.4802], ["N", 0.6667, 0.6667, 0.4802], ["N", 0.8333, 1.0, 0.4802], ["N", 0.6667, 0.1667, 0.4802], ["N", 0.8333, 0.5, 0.4802], ["N", 0.0, 0.8333, 0.4802], ["N", 1.0, 0.3333, 0.4802], ["Ga", 0.1667, 0.6667, 0.4379], ["Ga", 0.3333, 1.0, 0.4379], ["Ga", 0.1667, 0.1667, 0.4379], ["Ga", 0.3333, 0.5, 0.4379], ["Ga", 0.5, 0.8333, 0.4379], ["Ga", 0.5, 0.3333, 0.4379], ["Ga", 0.6667, 0.6667, 0.4379], ["Ga", 0.8333, 1.0, 0.4379], ["Ga", 0.6667, 0.1667, 0.4379], ["Ga", 0.8333, 0.5, 0.4379], ["Ga", 0.0, 0.8333, 0.4379], ["Ga", 1.0, 0.3333, 0.4379], ["N", 0.0, 0.5, 0.4241], ["N", 0.1667, 0.8333, 0.4241], ["N", 0.0, 0.0, 0.4241], ["N", 0.1667, 0.3333, 0.4241], ["N", 0.3333, 0.6667, 0.4241], ["N", 0.3333, 0.1667, 0.4241], ["N", 0.5, 0.5, 0.4241], ["N", 0.6667, 0.8333, 0.4241], ["N", 0.5, 0.0, 0.4241], ["N", 0.6667, 0.3333, 0.4241], ["N", 0.8333, 0.6667, 0.4241], ["N", 0.8333, 0.1667, 0.4241], ["Ga", 0.0, 0.5, 0.3818], ["Ga", 0.1667, 0.8333, 0.3818], ["Ga", 0.0, 0.0, 0.3818], ["Ga", 0.1667, 0.3333, 0.3818], ["Ga", 0.3333, 0.6667, 0.3818], ["Ga", 0.3333, 0.1667, 0.3818], ["Ga", 0.5, 0.5, 0.3818], ["Ga", 0.6667, 0.8333, 0.3818], ["Ga", 0.5, 0.0, 0.3818], ["Ga", 0.6667, 0.3333, 0.3818], ["Ga", 0.8333, 0.6667, 0.3818], ["Ga", 0.8333, 0.1667, 0.3818], ["N", 0.1667, 0.6667, 0.3679], ["N", 0.3333, 1.0, 0.3679], ["N", 0.1667, 0.1667, 0.3679], ["N", 0.3333, 0.5, 0.3679], ["N", 0.5, 0.8333, 0.3679], ["N", 0.5, 0.3333, 0.3679], ["N", 0.6667, 0.6667, 0.3679], ["N", 0.8333, 1.0, 0.3679], ["N", 0.6667, 0.1667, 0.3679], ["N", 0.8333, 0.5, 0.3679], ["N", 0.0, 0.8333, 0.3679], ["N", 1.0, 0.3333, 0.3679], ["H", 0.3333, 1.0, 0.3459], ["H", 0.1667, 0.1667, 0.3459], ["H", 0.3333, 0.5, 0.3459], ["H", 0.5, 0.8333, 0.3459], ["H", 0.6667, 0.6667, 0.3459], ["H", 0.6667, 0.1667, 0.3459], ["H", 0.8333, 0.5, 0.3459], ["H", 0.0, 0.8333, 0.3459], ["H", 1.0, 0.3333, 0.3459], ["Ga", 0.0016, 0.5006, 0.9976], ["Ga", 0.1652, 0.8278, 0.9981], ["Ga", 0.0017, 0.9972, 0.0015], ["Ga", 0.17, 0.3286, 0.0003], ["Ga", 0.3375, 0.6564, 0.9996], ["Ga", 0.3346, 0.1637, 0.9986], ["Ga", 0.4989, 0.4923, 0.0004], ["Ga", 0.6661, 0.8352, 0.0004], ["Ga", 0.4989, 0.9979, 0.0005], ["Ga", 0.6644, 0.3308, 0.0007], ["Ga", 0.8342, 0.6646, 0.0016], ["Ga", 0.8312, 0.1644, 0.003], ["N", 0.17, 0.6632, 0.0129], ["N", 0.3307, 0.9937, 0.013], ["N", 0.1681, 0.1631, 0.0142], ["N", 0.3337, 0.4927, 0.0156], ["N", 0.4992, 0.8303, 0.0137], ["N", 0.4997, 0.3285, 0.0154], ["N", 0.667, 0.6673, 0.0125], ["N", 0.8336, 0.9982, 0.0146], ["N", 0.664, 0.1645, 0.015], ["N", 0.8344, 0.4977, 0.0136], ["N", 0.0016, 0.8299, 0.0144], ["N", 0.002, 0.3333, 0.0123], ["Ga", 0.1672, 0.6665, 0.0552], ["Ga", 0.3325, 0.9991, 0.0555], ["Ga", 0.1679, 0.1669, 0.0561], ["Ga", 0.3334, 0.4991, 0.0566], ["Ga", 0.4994, 0.8327, 0.056], ["Ga", 0.4995, 0.3324, 0.0564], ["Ga", 0.6663, 0.6666, 0.0558], ["Ga", 0.8335, 0.9995, 0.0566], ["Ga", 0.6654, 0.1666, 0.0566], ["Ga", 0.8337, 0.4992, 0.0559], ["Ga", 0.0012, 0.8331, 0.0563], ["Ga", 0.0014, 0.3348, 0.0556], ["N", 0.0, 0.5, 0.0699], ["N", 0.1667, 0.8333, 0.0699], ["N", 0.0, 0.0, 0.0699], ["N", 0.1667, 0.3333, 0.0699], ["N", 0.3333, 0.6667, 0.0699], ["N", 0.3333, 0.1667, 0.0699], ["N", 0.5, 0.5, 0.0699], ["N", 0.6667, 0.8333, 0.0699], ["N", 0.5, 0.0, 0.0699], ["N", 0.6667, 0.3333, 0.0699], ["N", 0.8333, 0.6667, 0.0699], ["N", 0.8333, 0.1667, 0.0699], ["Ga", 0.0, 0.5, 0.1122], ["Ga", 0.1667, 0.8333, 0.1122], ["Ga", 0.0, 0.0, 0.1122], ["Ga", 0.1667, 0.3333, 0.1122], ["Ga", 0.3333, 0.6667, 0.1122], ["Ga", 0.3333, 0.1667, 0.1122], ["Ga", 0.5, 0.5, 0.1122], ["Ga", 0.6667, 0.8333, 0.1122], ["Ga", 0.5, 0.0, 0.1122], ["Ga", 0.6667, 0.3333, 0.1122], ["Ga", 0.8333, 0.6667, 0.1122], ["Ga", 0.8333, 0.1667, 0.1122], ["N", 0.1667, 0.6667, 0.1261], ["N", 0.3333, 1.0, 0.1261], ["N", 0.1667, 0.1667, 0.1261], ["N", 0.3333, 0.5, 0.1261], ["N", 0.5, 0.8333, 0.1261], ["N", 0.5, 0.3333, 0.1261], ["N", 0.6667, 0.6667, 0.1261], ["N", 0.8333, 1.0, 0.1261], ["N", 0.6667, 0.1667, 0.1261], ["N", 0.8333, 0.5, 0.1261], ["N", 0.0, 0.8333, 0.1261], ["N", 1.0, 0.3333, 0.1261], ["Ga", 0.1667, 0.6667, 0.1684], ["Ga", 0.3333, 1.0, 0.1684], ["Ga", 0.1667, 0.1667, 0.1684], ["Ga", 0.3333, 0.5, 0.1684], ["Ga", 0.5, 0.8333, 0.1684], ["Ga", 0.5, 0.3333, 0.1684], ["Ga", 0.6667, 0.6667, 0.1684], ["Ga", 0.8333, 1.0, 0.1684], ["Ga", 0.6667, 0.1667, 0.1684], ["Ga", 0.8333, 0.5, 0.1684], ["Ga", 0.0, 0.8333, 0.1684], ["Ga", 1.0, 0.3333, 0.1684], ["N", 0.0, 0.5, 0.1822], ["N", 0.1667, 0.8333, 0.1822], ["N", 0.0, 0.0, 0.1822], ["N", 0.1667, 0.3333, 0.1822], ["N", 0.3333, 0.6667, 0.1822], ["N", 0.3333, 0.1667, 0.1822], ["N", 0.5, 0.5, 0.1822], ["N", 0.6667, 0.8333, 0.1822], ["N", 0.5, 0.0, 0.1822], ["N", 0.6667, 0.3333, 0.1822], ["N", 0.8333, 0.6667, 0.1822], ["N", 0.8333, 0.1667, 0.1822], ["Ga", 0.0, 0.5, 0.2245], ["Ga", 0.1667, 0.8333, 0.2245], ["Ga", 0.0, 0.0, 0.2245], ["Ga", 0.1667, 0.3333, 0.2245], ["Ga", 0.3333, 0.6667, 0.2245], ["Ga", 0.3333, 0.1667, 0.2245], ["Ga", 0.5, 0.5, 0.2245], ["Ga", 0.6667, 0.8333, 0.2245], ["Ga", 0.5, 0.0, 0.2245], ["Ga", 0.6667, 0.3333, 0.2245], ["Ga", 0.8333, 0.6667, 0.2245], ["Ga", 0.8333, 0.1667, 0.2245], ["N", 0.1667, 0.6667, 0.2383], ["N", 0.3333, 1.0, 0.2383], ["N", 0.1667, 0.1667, 0.2383], ["N", 0.3333, 0.5, 0.2383], ["N", 0.5, 0.8333, 0.2383], ["N", 0.5, 0.3333, 0.2383], ["N", 0.6667, 0.6667, 0.2383], ["N", 0.8333, 1.0, 0.2383], ["N", 0.6667, 0.1667, 0.2383], ["N", 0.8333, 0.5, 0.2383], ["N", 0.0, 0.8333, 0.2383], ["N", 1.0, 0.3333, 0.2383], ["H", 0.3333, 1.0, 0.2603], ["H", 0.1667, 0.1667, 0.2603], ["H", 0.3333, 0.5, 0.2603], ["H", 0.5, 0.8333, 0.2603], ["H", 0.6667, 0.6667, 0.2603], ["H", 0.6667, 0.1667, 0.2603], ["H", 0.8333, 0.5, 0.2603], ["H", 0.0, 0.8333, 0.2603], ["H", 1.0, 0.3333, 0.2603], ["O", 0.1101, 0.1805, 0.7452], ["Si", 0.0992, 0.687, 0.6689], ["Sc", 0.7716, 0.4676, 0.678], ["O", 0.5047, 0.0347, 0.7204], ["Sc", 0.7709, 0.0112, 0.6597], ["Sc", 0.563, 0.9199, 0.8431], ["O", 0.3325, 0.5283, 0.6945], ["N", 0.5975, 0.7214, 0.7633], ["O", 0.8008, 0.372, 0.9003], ["Sc", 0.1092, 0.128, 0.9324], ["Si", 0.5182, 0.5511, 0.7737], ["O", 0.446, 0.786, 0.804], ["O", 0.7935, 0.1542, 0.9634], ["O", 0.5735, 0.9953, 0.6446], ["N", 0.1528, 0.5888, 0.8959], ["N", 0.4068, 0.7409, 0.863], ["O", 0.0754, 0.3308, 0.7963], ["Si", 0.6601, 0.6708, 0.6576], ["N", 0.3442, 0.6156, 0.96], ["Sc", 0.0819, 0.2132, 0.8302], ["Sc", 0.3107, 0.9899, 0.9337], ["O", 0.4914, 0.1998, 0.8042], ["Sc", 0.7858, 0.313, 0.8568], ["Sc", 0.9474, 0.822, 0.6743], ["N", 0.1498, 0.8042, 0.9559], ["O", 0.8479, 0.3493, 0.6914], ["N", 0.0383, 0.2369, 0.696], ["Si", 0.6637, 0.0131, 0.9477], ["Si", 0.5187, 0.2125, 0.8392], ["O", 0.1971, 0.4397, 0.8438], ["Si", 0.0268, 0.2639, 0.7315], ["N", 0.1771, 0.6024, 0.7939], ["O", 0.877, 0.2204, 0.7451], ["O", 0.9452, 0.9835, 0.8502], ["Sc", 0.6784, 0.1947, 0.7906], ["O", 0.1388, 0.9629, 0.7569], ["Sc", 0.0339, 0.4667, 0.8229], ["O", 0.1923, 0.3249, 0.9596], ["O", 0.5149, 0.992, 0.9597], ["O", 0.8583, 0.6829, 0.9604], ["Sc", 0.9996, 0.3486, 0.668], ["O", 0.8727, 0.1985, 0.6417], ["Si", 0.5387, 0.3086, 0.7398], ["Si", 0.0479, 0.009, 0.7365], ["Sc", 0.3971, 0.3306, 0.88], ["O", 0.1815, 0.1143, 0.8189], ["O", 0.6672, 0.8107, 0.6424], ["Sc", 0.8608, 0.0774, 0.8876], ["O", 0.9343, 0.9806, 0.9099], ["O", 0.3509, 0.6635, 0.6451], ["N", 0.5452, 0.5356, 0.8085], ["O", 0.6616, 0.2853, 0.7547], ["O", 0.691, 0.6722, 0.9117], ["O", 0.8344, 0.3436, 0.8128], ["N", 0.4797, 0.4579, 0.9605], ["Si", 0.2936, 0.7773, 0.7893], ["Sc", 0.1435, 0.1517, 0.6739], ["O", 0.9949, 0.9916, 0.9622], ["O", 0.2762, 0.8943, 0.8066], ["Sc", 0.1367, 0.3859, 0.886], ["O", 0.1072, 0.8078, 0.6464], ["O", 0.1634, 0.7924, 0.8704], ["O", 0.3254, 0.2671, 0.6956], ["Sc", 0.2825, 0.0655, 0.7888], ["N", 0.352, 0.1635, 0.9582], ["Sc", 0.276, 0.9807, 0.7198], ["O", 0.7205, 0.7378, 0.6903], ["N", 0.792, 0.6456, 0.647], ["O", 0.3269, 0.4613, 0.912], ["Sc", 0.2214, 0.6645, 0.939], ["Si", 0.3402, 0.4677, 0.9481], ["O", 0.3879, 0.1632, 0.746], ["Si", 0.4881, 0.9138, 0.7426], ["O", 0.2954, 0.1823, 0.6427], ["Sc", 0.5317, 0.6785, 0.8922], ["O", 0.3731, 0.0382, 0.679], ["Sc", 0.7011, 0.4903, 0.8982], ["N", 0.5192, 0.3385, 0.9119], ["Sc", 0.388, 0.5824, 0.8286], ["Sc", 0.7263, 0.1952, 0.7191], ["O", 0.9666, 0.9924, 0.6481], ["Sc", 0.4537, 0.9131, 0.68], ["Si", 0.786, 0.854, 0.8433], ["O", 0.2008, 0.0366, 0.9072], ["O", 0.7138, 0.0132, 0.6985], ["Si", 0.4991, 0.3198, 0.948], ["N", 0.4986, 0.5268, 0.6497], ["O", 0.201, 0.3844, 0.6464], ["O", 0.7681, 0.6955, 0.8453], ["O", 0.6448, 0.3318, 0.6469], ["N", 0.6191, 0.9831, 0.7673], ["N", 0.0926, 0.9821, 0.7024], ["N", 0.2396, 0.7502, 0.6902], ["Sc", 0.3124, 0.3745, 0.726], ["O", 0.0386, 0.5413, 0.6482], ["O", 0.4873, 0.8016, 0.7175], ["Si", 0.1814, 0.4662, 0.7763], ["O", 0.1746, 0.2206, 0.8735], ["O", 0.648, 0.3342, 0.9609], ["O", 0.3488, 0.8416, 0.9122], ["O", 0.6959, 0.8743, 0.8709], ["O", 0.9959, 0.2524, 0.9155], ["O", 0.952, 0.6603, 0.9101], ["Si", 0.0368, 0.6354, 0.8827], ["Sc", 0.4551, 0.2371, 0.67], ["N", 0.4983, 0.5368, 0.863], ["N", 0.5067, 0.44, 0.7474], ["Si", 0.6203, 0.5379, 0.8391], ["O", 0.9496, 0.54, 0.8559], ["N", 0.151, 0.4374, 0.7405], ["O", 0.8831, 0.9295, 0.7412], ["N", 0.6119, 0.1272, 0.8433], ["N", 0.6256, 0.3902, 0.852], ["O", 0.9618, 0.6516, 0.689], ["O", 0.3752, 0.1507, 0.8583], ["O", 0.6005, 0.3322, 0.7056], ["Si", 0.2875, 0.7523, 0.8823], ["Sc", 0.6963, 0.8387, 0.7253], ["O", 0.9415, 0.2521, 0.8587], ["Si", 0.9854, 0.666, 0.9466], ["Sc", 0.8693, 0.3201, 0.9337], ["Sc", 0.8227, 0.8306, 0.9369], ["O", 0.6985, 0.0495, 0.9143], ["O", 0.3437, 0.502, 0.7803], ["Si", 0.61, 0.8451, 0.7863], ["Si", 0.3471, 0.5259, 0.6595], ["Sc", 0.1624, 0.0301, 0.8634], ["N", 0.7062, 0.8908, 0.8167], ["Sc", 0.2766, 0.6497, 0.7212], ["N", 0.993, 0.5185, 0.9556], ["N", 0.3196, 0.8187, 0.7535], ["O", 0.6823, 0.8786, 0.9587]]}, "definitions": "The barrier for holes is the channel's valence edge less the insulator's, and that for electrons is the insulator's conduction edge less the channel's. By our own rule, the glass's valence edge passes over one filled level for every 20 anions, which in oxides usually puts it 0.2 to 0.7 eV under the highest, and with nitrogen can put it further. Its conduction edge passes over up to as many empty levels that are spread over fewer than ten atoms.", "run_times": ["r²SCAN and HSE06 on the channel's crystal (4 atoms): 11 s on 16 vCPUs (Intel Xeon).", "melt, quench and vibrations of the glass with PET-MAD, 6 runs (112 atoms): 1,580 to 2,376 s each on 4 vCPUs (AMD EPYC, Intel Xeon).", "r²SCAN relaxation of the glass in the DFT code, 6 runs (112 atoms): 109 to 357 s each on 16 vCPUs (AMD EPYC, Intel Xeon).", "levels of the glass in the DFT code, once with HSE06 and twice with dielectric-dependent PBE0, 6 runs (112 atoms): 243 to 431 s each on 16 vCPUs (AMD EPYC, Intel Xeon).", "melt and quench of the insulator on the channel with PET-MAD, 10 runs (300 atoms): 1,520 to 2,464 s each on 16 vCPUs (AMD EPYC).", "r²SCAN relaxation of the stack in the DFT code, 10 runs (390 atoms): 380 to 818 s each on 16 vCPUs (AMD EPYC, Intel Xeon)."]}